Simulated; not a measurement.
{"formula": "ZnInGaSe3S", "space_group": "P1", "property": "band gap", "method": {"name": "HSE06, without phonons or spin–orbit coupling, but for the values that name the coupling", "program": "dft", "known_error": "In our tests on 150 semiconductors to which it gave 1 to 4 eV, HSE06 missed the measured gap by 0.3 eV on average, and was up to about 1 eV too narrow in ionic ones."}, "notes": ["In our tests on 16 gaps under 4 eV, HSE06 with the coupling was 0.2 eV narrower than measured on average, and it can be 1 eV narrower in an ionic crystal."], "structure": {"cell": {"a": 5.647, "b": 5.648, "c": 6.715, "alpha": 65.14, "beta": 65.15, "gamma": 89.31}, "sites": [["Zn", "1a", 0, 0, 0], ["In", "1a", 0.5076, 0.4884, 0.004], ["Ga", "1a", 0.7571, 0.2443, 0.5103], ["Se", "1a", 0.1151, 0.0817, 0.2824], ["Se", "1a", 0.3762, 0.8862, 0.725], ["Se", "1a", 0.6166, 0.6255, 0.2828], ["S", "1a", 0.8935, 0.3619, 0.739]], "relaxed_in": "r²SCAN+rVV10", "starting_structure": "a calculated one from the Open Quantum Materials Database"}, "values": {"band_gap_eV": 2.41, "gap_type": "direct", "valence_top_at": "Γ", "conduction_bottom_at": "Γ", "least_direct_gap_eV": 2.41, "band_gap_with_spin_orbit_eV": 2.31}, "ground_state": {"method": "r²SCAN+rVV10", "program": "dft", "energy_above_hull_meV_per_atom": 12, "band_gap_eV": 1.9, "magnetic_order": "none"}, "notes_on_the_results": {"notes": ["The gap with spin–orbit coupling is HSE06's, less the 0.10 eV that the coupling takes from the gap in r²SCAN on this structure."]}, "run_times": {"this_property": ["HSE06 single point (7 atoms, 4×4×4 k-mesh): 17 s on 16 vCPUs (AMD EPYC).", "r²SCAN single point (7 atoms, 4×4×4 k-mesh): 14 s on 4 vCPUs (AMD EPYC).", "r²SCAN single point (7 atoms, 294 k-points): 14 s on 16 vCPUs (AMD EPYC).", "r²SCAN single point with band energies (7 atoms, 4×4×4 k-mesh, bands at 202 k-points): 14 s on 16 vCPUs (AMD EPYC).", "r²SCAN single point with band energies (7 atoms, 4×4×4 k-mesh, bands at 7 k-points): 14 s on 4 vCPUs (AMD EPYC).", "r²SCAN+SOC single point with band energies (7 atoms, 4×4×4 k-mesh, with a search for the band edges over many further k-points): 32 s on 16 vCPUs (AMD EPYC).", "Together these used 22 vCPU-minutes.", "Of these, the runs added for a study of the band edges with spin–orbit coupling (methods run: r²SCAN, r²SCAN+SOC) used 18 vCPU-minutes.", "A calculation may also rest on runs that weren't added for it."]}}